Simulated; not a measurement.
{"formula": "Sn(SeO3)2", "space_group": "Pa-3", "property": "dielectric response", "method": {"name": "r²SCAN perturbation theory, at 0 K", "program": "dft", "known_error": "In our tests against measurements, in r²SCAN, electronic permittivities of main-group and closed-shell compounds were typically 4% too high (65 crystals), and static ones under 20 were 4% off (85, mostly measured at room temperature)."}, "notes": ["The indices and the reflectance, at normal incidence, hold well below the gap and above the vibrations, and the polarisability is by Clausius and Mossotti's relation.", "Tensors have x along a and y in the plane of a and b, and a Born tensor is that of the atom at its site's listed position, with a row for each direction of the field.", "The listed frequencies are harmonic, at Γ and transverse, with each degenerate set given once. Stability away from Γ wasn't calculated.", "The values leave out spin–orbit coupling.", "The remaining notes are on the crystal's structure and ground state.", "The gap in r²SCAN is typically 20 to 30% too narrow, by our tests."], "structure": {"cell": {"a": 8.226}, "sites": [["Sn", "4a", 0, 0, 0], ["Se", "8c", 0.3332, 0.3332, 0.3332], ["O", "24d", 0.0332, 0.7446, 0.465]], "relaxed_in": "r²SCAN", "starting_structure": "a calculated one from the Materials Project"}, "values": {"static_permittivity": 6.49, "electronic_permittivity": 3.24, "ionic_permittivity": 3.25, "refractive_index": 1.8, "principal_refractive_indices": [1.801, 1.801, 1.801], "birefringence": 0.0, "reflectance_below_the_gap": 0.082, "electronic_polarisability_Å3_per_formula_unit": 14.2, "static_permittivity_tensor": [[6.49, 0, 0], [0, 6.49, 0], [0, 0, 6.49]], "electronic_permittivity_tensor": [[3.24, 0, 0], [0, 3.24, 0], [0, 0, 3.24]], "born_charges_e": [{"site": "Sn", "mean": 4.64, "tensor": [[4.64, -0.8, 0.49], [0.49, 4.64, -0.8], [-0.8, 0.49, 4.64]]}, {"site": "Se", "mean": 2.84, "tensor": [[2.84, -0.67, -0.68], [-0.68, 2.84, -0.67], [-0.67, -0.68, 2.84]]}, {"site": "O", "mean": -1.72, "tensor": [[-1.46, -0.61, 0.54], [-0.99, -2.14, 1.02], [0.64, 0.67, -1.56]]}], "infrared_active_frequencies_cm-1": [76, 128, 129, 168, 181, 237, 265, 279, 468, 482, 547, 726, 738, 866], "permittivity_that_each_adds": [0.02, 0.21, 0.01, 0.0, 0.25, 0.02, 1.07, 0.39, 0.02, 0.02, 0.34, 0.82, 0.09, 0.0], "other_optical_frequencies_cm-1": [47, 69, 93, 94, 101, 122, 131, 165, 175, 191, 192, 225, 238, 266, 274, 291, 430, 431, 434, 473, 536, 559, 563, 677, 679, 731, 832, 859, 864, 876], "highest_polar_longitudinal_frequency_cm-1": 867}, "ground_state": {"method": "r²SCAN", "program": "dft", "energy_above_hull_meV_per_atom": 0, "magnetic_order": "none"}, "notes_on_the_results": {"notes": ["Of the 3.25 that the ions add to the mean permittivity, 1.07 comes from the vibration at 265 cm⁻¹ (kinetic energy 81% O and 14% Sn), 0.82 from that at 726 cm⁻¹ (87% O and 13% Se) and 0.39 from that at 279 cm⁻¹ (91% O). The lowest vibration that adds 0.1 or more is at 128 cm⁻¹ (69% Se, 20% O and 11% Sn), and adds 0.21. The polar vibrations' mean frequency, weighted by what each adds and taken over inverse squares, is 268 cm⁻¹. That leaves out those under 128 cm⁻¹, which together add only 0.02.", "The lowest optical vibration's kinetic energy is 79% O and 21% Se, and the highest one's 94% O.", "The structure's symmetry forbids piezoelectricity."]}, "run_times": {"this_property": ["r²SCAN DFPT Γ-point phonons, permittivity and Born charges with their ground state (36 atoms, 3×3×3 k-mesh, further k-points of its own for the field's response): 83 s on 16 vCPUs (AMD EPYC)."]}}